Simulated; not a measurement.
{"formula": "C4H8Br2CdN8", "space_group": "P2_1/c", "property": "effective masses", "method": {"name": "r²SCAN+rVV10 without spin–orbit coupling or phonons, as the bare bands' conductivity masses, averaged over each edge's carriers at 300 K", "program": "The DFT code and BoltzTraP2 26.3.1", "known_error": "In our tests against HSE06 with spin–orbit coupling, r²SCAN's mean masses were 8% off for the electrons of 12 semiconductors and 13% off for the holes of nine, which were mostly too light."}, "notes": ["A carrier's mass is the harmonic mean over directions.", "The distance to the next band is the least at one k-point, among the states within 0.1 eV of the edge.", "Values are capped at 50 mₑ. A heavier mass is only rough, and the interpolation's noise can make it far too light.", "The remaining notes are on the crystal's structure and ground state.", "The gap in r²SCAN+rVV10 is typically 20 to 30% too narrow, by our tests."], "values": {"electron_mass_mₑ": 0.76, "electron_masses_by_direction_mₑ": {"at 13° from a": 0.61, "at 13° from the normal to the ab plane": 0.86, "along b": 0.88}, "electron_density_of_states_mass_mₑ": 0.74, "effective_density_of_conduction_states_at_300_K_per_cm3": 1.6e+19, "conduction_bottom_at": "Γ", "distance_to_the_next_conduction_band_eV": 0.11, "hole_mass_mₑ": 1.3, "hole_masses_by_direction_mₑ": {"along a": 0.45, "along b": 43, "normal to the ab plane": "over 50"}, "hole_density_of_states_mass_mₑ": 4.9, "effective_density_of_valence_states_at_300_K_per_cm3": 2.7e+20, "valence_top_at": "Γ", "distance_to_the_next_valence_band_eV": 0.0}, "structure": {"cell": {"a": 3.895, "b": 8.33, "c": 17.27, "beta": 101.29}, "sites": [["Cd", "2a", 0, 0, 0], ["C", "4e", -0.0059, 0.0131, 0.8103], ["C", "4e", 0.2049, 0.011, 0.6943], ["N", "4e", 0.0525, 0.5602, 0.2489], ["N", "4e", 0.0866, 0.5646, 0.6324], ["N", "4e", 0.2523, 0.5784, 0.1337], ["N", "4e", 0.3114, 0.1631, 0.7001], ["H", "4e", 0.1905, 0.697, 0.1318], ["H", "4e", 0.2178, 0.2379, 0.7376], ["H", "4e", 0.3591, 0.5318, 0.0899], ["H", "4e", 0.3971, 0.2142, 0.6539], ["Br", "4e", 0.4768, 0.7339, 0.4746]], "relaxed_in": "r²SCAN+rVV10", "starting_structure": "a calculated one from the Materials Project"}, "ground_state": {"method": "r²SCAN+rVV10", "program": "dft", "energy_above_hull_meV_per_atom": 95, "magnetic_order": "none"}, "notes_on_the_results": {"notes": ["Holes, whose edge lies at Γ: 0.45 mₑ along a, 43.2 along b and over 180 normal to the ab plane, with a harmonic mean of 1.32. Their density-of-states mass, with all bands and valleys, is 4.91 mₑ. At the edge's own wavevector, the next band lies 0.01 eV lower. Among the states within 0.1 eV of the edge, that vertical distance falls to zero."]}, "run_times": {"this_property": ["r²SCAN+rVV10 single point with band energies, 6 runs (46 atoms, 16 k-points): from 15 s (bands at 36 k-points) to 40 s (bands at 320 k-points) on 16 vCPUs (AMD EPYC), summing to 3.0 min.", "BoltzTraP2, band interpolation and Boltzmann transport (46 atoms, 8 bands, 557 irreducible k-points): 12 s on 4 vCPUs (Intel Xeon).", "Together these used 50 vCPU-minutes."]}}